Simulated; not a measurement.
{"formula": "PbErInCl6", "space_group": "P-31c", "property": "band gap", "method": {"name": "HSE06, without phonons or spin–orbit coupling, but for the values that name the coupling", "program": "Our DFT code (and our DFT code for the ground state's spin–orbit coupling)", "known_error": "In our tests on ten halides of Tl or Pb, HSE06 without spin–orbit coupling missed the measured gap by 0.3 eV on average, either way."}, "notes": ["Real 4f levels can lie within the gap, and absorb light below it.", "In our tests on five halides of Tl or Pb, HSE06's gap with the coupling was 0.4 to 1.0 eV narrower than the measured one.", "The remaining notes are on the crystal's structure and ground state.", "Er is calculated as trivalent, with its 4f electrons held in the core, so their moment and levels are left out. Its PAW file is pslibrary's, regenerated with an added f projector that was set by agreement with VASP."], "structure": {"cell": {"a": 7.247, "c": 12.549}, "sites": [["Pb", "2c", "1/3", "2/3", 0.25], ["Er", "2d", "2/3", "1/3", 0.25], ["In", "2b", 0, 0, 0], ["Cl", "12i", 0.0285, 0.3831, 0.6301]], "relaxed_in": "r²SCAN+rVV10", "starting_structure": "a calculated one from the Alexandria database"}, "values": {"band_gap_eV": 4.31, "gap_type": "direct", "valence_top_at": "Γ", "conduction_bottom_at": "Γ", "least_direct_gap_eV": 4.31, "band_gap_with_spin_orbit_eV": 3.62, "least_direct_gap_with_spin_orbit_eV": 3.67}, "ground_state": {"method": "r²SCAN+rVV10", "program": "Our DFT code, and our DFT code for spin–orbit coupling", "energy_above_hull_meV_per_atom": 51, "band_gap_eV": 3.73, "band_gap_with_spin_orbit_eV": 3.04, "magnetic_order_without_4f_moments": "none"}, "notes_on_the_results": {"notes": ["The gap with spin–orbit coupling is HSE06's, less the 0.69 eV that the coupling takes from the gap in r²SCAN+rVV10 on this structure. That is only an estimate. The least direct gap with it is estimated in the same way. HSE06 itself wasn't run with the coupling, which the build that ran it can't add with 4f electrons in the core.", "The remaining notes are on the crystal's structure and ground state.", "The earlier builds can't add it with PAW files that hold 4f electrons in the core. The two runs' gaps are 3.04 eV with the coupling and 3.73 eV without it, and the gap that is given adds that change to the ground state's own."]}, "run_times": {"this_property": ["Our DFT code, HSE06 single point with band energies (18 atoms, 12 k-points, bands at 4 k-points): 2.3 min on 16 vCPUs (Intel Xeon)."]}}